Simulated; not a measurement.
{"formula": "CaSc5Ga6", "space_group": "C2/m", "property": "relaxed structure and formation energy", "method": {"name": "r²SCAN", "program": "dft", "known_error": "On alloys and other crystals with few anions or none in our tests, it missed measured formation enthalpies by 0.05 eV per atom and volumes by 1.5% on average. Its competing phases and elements may have used any of our builds. Put on one zero, their energies agreed within 0.13 meV per atom in nine of ten, but about one magnetic run in fifty ended in another state."}, "notes": ["The hull is built from a list of measured and predicted phases of these elements, in the same method. Most of those were relaxed by a learned potential and then loosely by DFT, which in a few left the potential's cell as it was.", "In our tests the cohesive energies of 22 transition metals missed by 0.4 eV per atom on average, and a compound carries its elements' errors in proportion.", "The states at the Fermi level are averaged over about 0.1 eV.", "A label such as Sc1 counts that element's sites, in the structure's order.", "The formation energy is relative to fcc Ca, hcp Sc (ferromagnetic in r²SCAN, unlike the real metal; the moments lower that metal by about 40 meV per Sc atom) and α-Ga.", "Our list of phases has no other structure of this formula, so none was compared."], "structure": {"cell": {"a": 15.146, "b": 6.572, "c": 4.886, "beta": 107.21}, "sites": [["Ca", "2a", 0, 0, 0], ["Sc", "2b", 0, 0.5, 0], ["Sc", "4i", 0.1572, 0, 0.6237], ["Sc", "4i", 0.3308, 0, 0.3747], ["Ga", "4h", 0, 0.274, 0.5], ["Ga", "8j", 0.1754, 0.2617, 0.1268]], "relaxed_in": "r²SCAN", "before_relaxation": {"source": "a calculated one from the Alexandria database", "space_group": "C2/m", "cell": {"a": 15.226, "b": 6.728, "c": 4.833, "beta": 107.9}, "sites": [["Ca", "2a", 0, 0, 0], ["Sc", "2b", 0, 0.5, 0], ["Sc", "4i", 0.1599, 0, 0.6546], ["Sc", "4i", 0.3302, 0, 0.3364], ["Ga", "4h", 0, 0.2701, 0.5], ["Ga", "8j", 0.1713, 0.2599, 0.1638]]}}, "values": {"formation_energy_eV_per_atom": -0.589, "energy_above_hull_meV_per_atom": 69, "cohesive_energy_eV_per_atom": 3.86, "band_gap_eV": 0.0, "states_at_fermi_level_per_eV_per_atom": 0.49, "unenhanced_sommerfeld_coefficient_mJ_per_K2_per_mol_of_atoms": 1.17, "density_g_per_cm3": 4.88, "volume_Å3_per_atom": 19.35, "magnetic_order": "none", "dimensions_of_bonding": 3, "is_polar": false, "nearest_neighbours_Å": {"Sc–Ga": 2.86, "Ca–Ga": 3.03}, "neighbours": {"Ca": "8 Ga (4 at 3.03 and 4 at 3.07 Å) and 6 Sc (2 at 3.26, 2 at 3.29 and 2 at 3.41 Å)", "Sc1": "8 Ga (4 at 2.86 and 4 at 2.99 Å), 2 Ca at 3.29 Å and 4 Sc (2 at 3.36 and 2 at 3.56 Å)", "Sc2": "8 Ga at 2.90 to 3.05 Å, 3 Sc (1 at 3.21 and 2 at 3.29 Å) and 2 Ca at 3.26 and 3.41 Å", "Sc3": "8 Ga at 2.87 to 2.92 Å and 5 Sc at 3.21 to 3.56 Å", "Ga1": "6 Sc (2 at 2.86, 2 at 2.87 and 2 at 2.90 Å), 1 Ga at 2.97 Å and 2 Ca at 3.03 Å", "Ga2": "7 Sc at 2.88 to 3.05 Å, 2 Ga at 2.89 and 3.13 Å and 1 Ca at 3.07 Å"}, "lowest_mixture_of_other_formulas": [{"formula": "ScGa", "space_group": "Cmcm", "share_of_atoms": 0.833, "formation_energy_eV_per_atom": -0.683, "structure_is_from": "the Materials Project"}, {"formula": "CaGa", "space_group": "Cmcm", "share_of_atoms": 0.167, "formation_energy_eV_per_atom": -0.534, "structure_is_from": "the Materials Project"}], "energy_above_that_mixture_meV_per_atom": 69}, "notes_on_the_results": {"notes": ["DFT reaches this structure both by itself and after a learned potential has taken the relaxation's first steps. No distortion of lower symmetry was looked for, except any that an order of spins or orbitals brings, so the crystal may be unstable against one.", "No lower state came from starting with parallel or opposed spins. The first, coarse run had moments, which died in the relaxation."]}, "run_times": {"relaxation_and_ground_state": ["The learned potential PET-MAD, first guess at the structure, which DFT may not use (12 atoms): 19 s on 4 vCPUs (AMD EPYC).", "r²SCAN single point, 4 runs (12 atoms): from 15 s (144 k-points, light settings) to 26 s (48 k-points, spin-polarised) on 4 vCPUs (AMD EPYC), summing to 84 s.", "r²SCAN single point, 9 runs: from 11 s to 18 s (both of those: 12 atoms, 147 k-points, spin-polarised, light settings) on 16 vCPUs (AMD EPYC), summing to 2.1 min.", "r²SCAN relaxation, 5 runs (12 atoms): from 9 s (64 k-points, 4 steps) to 51 s (168 k-points, spin-polarised, 8 steps) on 16 vCPUs (AMD EPYC), summing to 2.6 min.", "r²SCAN single point with band energies (12 atoms, 192 k-points, bands at 286 k-points): 26 s on 16 vCPUs (AMD EPYC).", "Together these used 90 vCPU-minutes."]}}